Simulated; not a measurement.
{"formula": "C5H13ClN2O", "space_group": "P2_1", "property": "spin–orbit splittings at the band edges", "method": {"name": "r²SCAN with spin–orbit coupling", "program": "dft", "known_error": "In our tests on 11 semiconductors with no atom heavier than tellurium, r²SCAN's split-off energies were typically 5% under the measured ones (in Carrier and Wei, arXiv:cond-mat/0403409), while its gaps are usually too narrow, and its spin splittings have had only one test against measurement (Sakano et al., arXiv:1205.3005)."}, "notes": ["The bands, and so the gap, were made self-consistent with spin–orbit coupling, with no atom moved.", "Coordinates of k are in the reciprocal axes of the conventional cell.", "The remaining notes are on the crystal's structure and ground state.", "In a crystal of molecules, the gap in r²SCAN+rVV10 was typically 35 to 45% narrower than by G₀W₀ in our tests."], "structure": {"cell": {"a": 5.277, "b": 7.37, "c": 9.489, "beta": 92.59}, "sites": [["C", "2a", 0.0511, 0, 0.42], ["C", "2a", 0.1633, 0.8396, 0.3428], ["C", "2a", 0.1948, 0.8847, 0.186], ["C", "2a", 0.3933, 0.0293, 0.1623], ["C", "2a", 0.4085, 0.7745, 0.4176], ["H", "2a", -0.0095, 0.9556, 0.5229], ["H", "2a", 0.0108, 0.9265, 0.1401], ["H", "2a", 0.0237, 0.7295, 0.3416], ["H", "2a", 0.112, 0.5568, 0.6397], ["H", "2a", 0.1416, 0.6167, 0.1241], ["H", "2a", 0.1377, 0.2359, 0.1964], ["H", "2a", 0.1906, 0.1076, 0.4385], ["H", "2a", 0.2646, 0.7488, 0.0009], ["H", "2a", 0.3759, 0.7505, 0.5289], ["H", "2a", 0.4524, 0.6782, 0.1351], ["H", "2a", 0.4528, 0.3001, 0.176], ["H", "2a", 0.4426, 0.3768, 0.5876], ["H", "2a", 0.4805, 0.6486, 0.3734], ["O", "2a", 0.3896, 0.4862, 0.8682], ["N", "2a", 0.2706, 0.72, 0.1074], ["N", "2a", 0.3197, 0.2005, 0.1805], ["Cl", "2a", 0.1922, 0.9642, 0.8277]], "relaxed_in": "r²SCAN+rVV10", "starting_structure": "a measured one from the Crystallography Open Database"}, "values": {"r²SCAN_gap_without_the_coupling_eV": 5.57, "r²SCAN_gap_with_the_coupling_eV": 5.56, "valence_top_at": "near k = (0.42, 0, 0.42)", "conduction_bottom_at": "zone-boundary point k = (0.5, 0.5, −0.5)", "valence_spin_splitting_meV": 9, "valence_spin_splitting_coefficient_α_eV_Å": "under 0.05", "conduction_spin_splitting_meV": 0}, "ground_state": {"method": "r²SCAN+rVV10", "program": "dft", "energy_above_hull_meV_per_atom": 75, "magnetic_order": "none"}, "notes_on_the_results": {"notes": ["Without the coupling, neither edge is a threefold level that lies clear of the other bands, so no split-off energy is given.", "Spins at the valence edge: the band's two branches lie 8.7 meV apart. The edge lies 0.116 Å⁻¹ from the zone-boundary point k = (0.5, 0, −0.5), where time reversal makes them meet, and 1.0 meV higher than the band there. Near that point they have no splitting that is linear in k, or one with a coefficient under 0.05 eV Å. The fit gives about 0.040, which is too small to be resolved here.", "Spins at the conduction edge: the band's two branches lie within 1 meV of each other. At the zone-boundary point k = (0.5, 0.5, −0.5) the level is fourfold, or nearly, so no one linear coefficient describes it.", "The remaining notes are on the crystal's structure and ground state.", "Its volume ends 6% smaller than in the measured structure from which it began. The calculation leaves out thermal and zero-point expansion."]}, "run_times": {"this_property": ["r²SCAN single point (44 atoms, 30 k-points): 18 s on 4 vCPUs (AMD EPYC).", "r²SCAN single point (44 atoms, 108 k-points): 16 s on 16 vCPUs (AMD EPYC).", "r²SCAN single point with band energies, 2 runs (44 atoms, 30 k-points): 18 s (bands at 59 k-points) and 23 s (bands at 72 k-points) on 16 vCPUs (AMD EPYC).", "r²SCAN+SOC single point with band energies (44 atoms, 30 k-points, with a search for the band edges over many further k-points): 73 s on 16 vCPUs (AMD EPYC).", "Together these used 36 vCPU-minutes."]}}